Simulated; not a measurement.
{"material": "amorphous Hf₇₅Al₂₅ oxide", "family": "amorphous high-κ oxides", "design": {"base": "Hf", "second": "Al", "second_percent": 25, "third": null, "third_percent": 0, "fourth": null, "fourth_percent": 0, "nitrogen": 0}, "nominal_atomic_percent": {"Al": 8.7, "Hf": 26.09, "O": 65.22}, "method": "One cell of this glass, which learned potentials quenched from the melt and DFT then relaxed. One cell's values scatter about the glass's. Springs kept the hot anions from pairing. So fast a quench leaves more disorder than a real glass has, and the composition may really crystallise or unmix. VASP then calculated the cells in r²SCAN+rVV10 at one k-point, without spin. A cell counts as relaxed if no force is over 0.15 eV/Å. A learned potential proposes how the ions follow a strain or a field, and directions in which it slides are pinned. That can leave one cell's modulus a fifth too high. The moduli are Voigt's averages, an upper bound. Neighbours are counted within 1.32 times the cation's usual distance to its three nearest anions, and their means are over the cations. The mean bond length averages each kind of bond's median. The formation energy is from the elements' crystals and molecules, whose runs had their own cutoff and k-meshes, with no correction. The electrons' responses are plain r²SCAN's. The spectrum is of independent electrons on a finer mesh, with the empty bands raised by HSE06's shift. Tauc's line is fitted where α is 30,000 to 200,000 per cm, and no gap is given where it ends well below the cells' lowest transitions. The index is at 633 nm, from ε∞ in a finite field, with that spectrum's dispersion.", "check_against_measurements": {"summary": "Against measurements on dense films and bulk glasses of oxides and oxynitrides, this method's mean error, and its root-mean-square error in a change, were: density 1% low and 5% (45 cases); Young's modulus 18% low and 21% (29 cases); index 1% high and 3% (34 cases); dielectric constant κ 3% low and 37% (76 cases); Tauc gap 13% low and 23% (31 cases, and 1 with no value). Over amorphous materials of all sorts, they were 1% high and 2% for 50 bond lengths, and 1% high and 13% for 53 coordination numbers. No formation energy or thermal conductivity was compared.", "properties": {"density": {"bar": "met", "least_change_taken_as_resolved": "12%"}, "Young's modulus": {"bar": "missed, with an error in a change of 21% (23% among films), against a bar of 11% and 64% for predicting no change", "least_change_taken_as_resolved": "26%"}, "refractive index": {"bar": "missed, with an error in a change of 4.1% among films, against a bar of 3.5% and 19% for predicting no change", "least_change_taken_as_resolved": "7%"}, "dielectric constant κ": {"bar": "missed, with an error in a change of 37% (45% among films), against a bar of 15% and 90% for predicting no change", "least_change_taken_as_resolved": "57%"}, "Tauc gap": {"bar": "missed, with an error in a change of 23%, against a bar of 9% and 39% for predicting no change", "least_change_taken_as_resolved": "26%"}, "mean bond length": {"bar": "missed, with an error in a change of 2.7% among films, against a bar of 2% and 22% for predicting no change", "least_change_taken_as_resolved": "4%"}, "mean coordination number": {"bar": "missed, with an error in a change of 13% (15% among films), against a bar of 10% and 69% for predicting no change", "least_change_taken_as_resolved": "17%"}}}, "atoms_in_the_cell": {"Al": 8, "Hf": 26, "O": 64}, "density_g_per_cm3": 8.488, "youngs_modulus_gpa": 171.111, "mean_coordination": 6.088, "mean_bond_length_angstrom": 2.059, "formation_energy_ev_per_atom": -3.63, "static_dielectric_constant": 18.454, "refractive_index": 2.033, "tauc_gap_ev": 5.356, "bulk_modulus_gpa": 146.552, "shear_modulus_gpa": 65.539, "electronic_dielectric_constant": 4.021, "hse06_gap_between_levels_at_gamma_ev": 5.304, "failures": [], "structure_from_the_learned_potential": {"cubic_cell_side_angstrom": 10.556, "positions_angstrom": {"Al": [[2.141, 4.907, 5.327], [10.009, 1.033, 0.437], [1.33, 3.247, 0.672], [0.615, 2.499, 5.422], [9.792, 1.746, 8.174], [8.662, 9.408, 5.287], [8.084, 2.047, 5.638], [3.602, 4.559, 2.448]], "Hf": [[9.74, 3.592, 3.014], [6.445, 7.956, 2.434], [3.804, 7.447, 4.513], [2.942, 8.345, 7.822], [6.258, 4.699, 1.198], [10.422, 9.081, 8.536], [4.895, 5.634, 7.524], [3.413, 1.321, 5.917], [0.984, 9.81, 5.402], [6.79, 4.528, 4.149], [8.205, 4.15, 8.678], [2.064, 3.442, 8.274], [4.164, 1.641, 2.08], [9.271, 9.236, 2.021], [10.015, 6.58, 3.644], [5.341, 2.624, 8.826], [0.38, 6.416, 0.145], [6.572, 10.465, 0.178], [7.882, 7.447, 9.829], [7.66, 6.817, 6.533], [3.006, 0.468, 9.777], [0.087, 6.435, 6.957], [5.866, 9.722, 7.525], [2.024, 8.925, 2.028], [4.188, 7.235, 0.36], [6.076, 0.143, 4.192]], "O": [[10.55, 5.21, 2.095], [6.372, 0.906, 8.813], [2.175, 7.638, 0.433], [7.195, 8.764, 6.274], [3.237, 5.424, 3.9], [2.26, 8.74, 4.132], [9.767, 8.23, 10.41], [0.926, 6.31, 5.055], [3.333, 6.179, 6.25], [2.973, 0.096, 1.294], [0.368, 10.271, 1.357], [5.218, 8.944, 0.836], [0.654, 2.186, 7.209], [8.741, 5.04, 4.319], [3.991, 6.918, 8.916], [3.892, 4.234, 8.628], [2.643, 3.181, 1.867], [10.476, 2.476, 1.449], [1.091, 8.283, 6.825], [6.237, 3.931, 7.615], [5.944, 0.679, 2.184], [4.663, 1.605, 0.043], [8.409, 0.502, 0.957], [1.754, 9.613, 9.09], [6.684, 2.695, 4.817], [1.327, 4.635, 10.142], [5.303, 8.772, 4.035], [8.432, 2.415, 7.292], [2.684, 10.143, 6.578], [7.021, 9.145, 9.111], [5.307, 0.564, 6.174], [10.039, 9.548, 4.019], [7.587, 9.441, 3.409], [8.433, 7.28, 2.62], [6.011, 6.017, 2.981], [0.89, 7.005, 8.802], [1.552, 1.11, 4.882], [9.035, 7.664, 7.983], [6.675, 6.464, 8.294], [9.886, 10.068, 6.668], [2.851, 3.289, 6.075], [1.198, 4.809, 7.112], [9.543, 2.932, 9.467], [4.582, 8.282, 6.605], [6.113, 5.798, 5.678], [0.348, 7.766, 2.182], [4.199, 5.295, 0.961], [7.777, 3.909, 2.307], [8.992, 5.664, 9.989], [6.359, 6.595, 0.472], [4.256, 9.661, 8.856], [5.11, 3.551, 2.602], [1.709, 2.067, 9.933], [4.132, 1.082, 3.999], [6.65, 3.654, 10.108], [3.535, 1.738, 8.106], [9.232, 7.511, 5.396], [9.542, 2.324, 4.683], [8.933, 5.248, 7.108], [9.953, 0.384, 9.282], [0.903, 3.852, 4.345], [7.772, 0.402, 5.295], [7.59, 8.78, 0.907], [3.701, 7.622, 2.416]]}}, "structure_relaxed_by_dft": {"cubic_cell_side_angstrom": 10.478, "positions_angstrom": {"Al": [[2.144, 4.92, 5.311], [9.862, 1.184, 0.365], [1.338, 3.198, 0.737], [0.517, 2.487, 5.417], [9.82, 1.42, 8.009], [8.349, 9.131, 5.006], [8.015, 1.886, 5.66], [3.617, 4.579, 2.455]], "Hf": [[9.61, 3.543, 3.04], [6.27, 7.976, 2.39], [3.79, 7.497, 4.483], [3.01, 8.338, 7.632], [6.251, 4.707, 1.142], [10.412, 8.935, 8.563], [4.836, 5.566, 7.445], [3.329, 1.402, 5.859], [0.896, 9.792, 5.417], [6.602, 4.393, 4.085], [8.228, 3.941, 8.679], [2.061, 3.452, 8.31], [4.101, 1.636, 2.001], [9.155, 9.218, 1.967], [9.91, 6.547, 3.636], [5.321, 2.571, 8.68], [0.328, 6.339, 0.23], [6.502, 10.433, 0.083], [7.784, 7.386, 9.696], [7.642, 6.512, 6.415], [3.042, 0.422, 9.644], [0.115, 6.382, 6.936], [5.991, 9.702, 7.282], [1.948, 8.92, 2.004], [4.127, 7.177, 0.313], [5.999, 0.346, 4.132]], "O": [[10.419, 5.166, 2.114], [6.475, 0.946, 8.657], [2.118, 7.481, 0.541], [7.069, 8.4, 6.087], [3.231, 5.448, 3.893], [2.223, 8.745, 4.067], [9.65, 8.119, 10.405], [0.925, 6.296, 5.012], [3.277, 6.304, 6.248], [2.956, 0.109, 1.262], [0.372, 10.223, 1.414], [5.102, 8.947, 0.654], [0.729, 2.254, 7.189], [8.522, 5.02, 4.393], [3.998, 6.932, 8.792], [3.921, 4.217, 8.625], [2.646, 3.199, 1.91], [10.416, 2.464, 1.533], [1.053, 8.246, 6.809], [6.296, 3.843, 7.506], [5.891, 0.729, 2.114], [4.701, 1.536, 10.451], [8.327, 0.525, 0.936], [1.862, 9.39, 9.111], [6.689, 2.448, 4.644], [1.289, 4.561, 10.102], [5.232, 8.885, 3.968], [8.498, 2.343, 7.243], [2.606, 10.131, 6.535], [7.011, 9.093, 8.953], [5.201, 0.704, 6.127], [9.876, 9.48, 4.053], [7.491, 9.523, 3.377], [8.294, 7.331, 2.713], [6.026, 5.984, 2.933], [0.813, 6.889, 8.805], [1.489, 1.152, 4.832], [8.965, 7.586, 7.902], [6.602, 6.39, 8.167], [10.027, 10.326, 6.901], [3.037, 3.411, 5.997], [1.291, 4.808, 7.08], [9.486, 2.612, 9.5], [4.569, 8.364, 6.367], [5.96, 5.64, 5.612], [0.293, 7.723, 2.206], [4.192, 5.228, 0.924], [7.723, 3.866, 2.293], [8.849, 5.539, 9.979], [6.255, 6.59, 0.42], [4.341, 9.701, 8.584], [5.117, 3.559, 2.609], [1.757, 2.032, 9.934], [4.048, 1.14, 3.924], [6.611, 3.581, 10.016], [3.461, 1.769, 8.038], [9.193, 7.435, 5.391], [9.413, 2.189, 4.638], [8.97, 5.105, 7.159], [9.999, 0.252, 9.339], [0.82, 3.859, 4.394], [7.597, 0.196, 5.616], [7.463, 8.735, 0.878], [3.866, 7.59, 2.383]]}}, "run_times": ["melt and quench on the learned potential PET-MAD-S 1.6 (with VASP's single points, to correct its pressure), 4 runs (98 to 103 atoms): 3,631 to 8,728 s each on 4 vCPUs (AMD EPYC, Intel Xeon).", "r²SCAN+rVV10 relaxation in VASP, 6 runs (98 to 103 atoms): 224 to 883 s each on 16 vCPUs (AMD EPYC, Intel Xeon).", "r²SCAN response to a field in VASP, 4 runs (98 to 103 atoms): 670 to 1,563 s each on 16 vCPUs (AMD EPYC, Intel Xeon).", "r²SCAN+rVV10 force constants in VASP, 4 runs (98 to 103 atoms): 366 to 788 s each on 16 vCPUs (AMD EPYC, Intel Xeon).", "r²SCAN+rVV10 elastic constants in VASP, 6 runs (98 to 103 atoms): 684 to 1,258 s each on 16 vCPUs (AMD EPYC, Intel Xeon).", "HSE06 levels in VASP, 4 runs (98 to 103 atoms): 146 to 222 s each on 16 vCPUs (AMD EPYC, Intel Xeon).", "r²SCAN optical spectrum in VASP, 4 runs (98 to 103 atoms): 454 to 995 s each on 16 vCPUs (AMD EPYC).", "melt and quench on the learned potential PET-MAD-S 1.6, 2 runs (98 to 103 atoms): 4,711 to 4,718 s each on 4 vCPUs (AMD EPYC)."]}